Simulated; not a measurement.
{"formula": "Co3InB", "space_group": "Pm-3m", "property": "magnetic ground state among collinear orders", "method": {"name": "r²SCAN", "program": "our DFT code", "known_error": "On metals of V to Ni other than oxides and halides in our tests, it told rightly whether a magnet has a net moment or is an antiferromagnet in 82 of 96, made strong magnets' net moments 14% too large on average, and gave moments to 13 of 22 that have no magnetic order. Its competing phases and elements may have used any of our builds. Put on one zero, their energies agreed within 0.13 meV per atom in nine of ten, but about one magnetic run in fifty ended in another state."}, "notes": ["The moments are spins alone, and a site's is that within a sphere whose radius is about 0.4 of its atom's shortest bond.", "r²SCAN puts the magnetic metals Cr, Fe and Co too low in energy beside many of their compounds, so one that has been made can seem unstable, most of all where that element is among its competing phases.", "Plain r²SCAN's moments in the antiferromagnetic metals that we tested were about right where the measured ones are large, but 1 to 2 μB too high where those are about 2 μB or less. Plain r²SCAN also gives moments, small or large, to many metals that have no magnetic order."], "caution": "Some of these results are doubtful; see the notes after them.", "values": {"magnetic_order": "antiferromagnetic", "kind_of_order_is_decided_in_this_method": false, "net_moment_μB_per_formula_unit": 0.0, "site_moments_μB": {"Co": [1.18, -1.18, 0.0], "B": [0.05, -0.05]}, "list_of_orders": [{"order": "the ground state's order (spins opposed in none of the Co–Co pairs at 2.73 Å, 1/3 at 3.86 Å and all at 4.73 Å)", "energy_meV_per_magnetic_atom": -1.5}, {"order": "parallel spins", "energy_meV_per_magnetic_atom": 0}, {"order": "spins opposed in half of the Co–Co pairs at 2.73 Å, all at 3.86 Å and half at 4.73 Å (1.2 μB on Co)", "energy_meV_per_magnetic_atom": 24}, {"order": "spins opposed in half of the Co–Co pairs at 2.73 Å, 2/3 at 3.86 Å and half at 4.73 Å (0.9 μB on Co)", "energy_meV_per_magnetic_atom": 42}]}, "structure": {"cell": {"a": 3.864}, "sites": [["Co", "3c", 0, 0.5, 0.5], ["In", "1a", 0, 0, 0], ["B", "1b", 0.5, 0.5, 0.5]], "relaxed_in": "r²SCAN", "starting_structure": "a calculated one from the Alexandria database"}, "ground_state": {"method": "r²SCAN", "program": "our DFT code", "energy_above_hull_meV_per_atom": 149}, "repeats": [{"of": "relaxation and ground state", "report": ["VASP relaxed Co₃InB again in r²SCAN, from our DFT code's structure but with its own starting spins, with VASP's own PAW files and energies of the elements. Our DFT code's values are in brackets.", "It has space group Pm-3m, with a = 3.864 Å (3.864 Å).", "Formation energy: 0.034 eV per atom (0.031).", "Volume: 11.54 Å³ per atom (11.54).", "Gap: 0.00 eV (0.00).", "Net moment: 0.00 μB per formula unit (0.00).", "Largest site moment: 1.19 μB (1.18).", "Magnetism: undecided, since the lowest states are too close to rank with confidence. One has a net moment of 2.5 μB per formula unit, and the results here are for another, which is antiferromagnetic, with no net moment. Spins are parallel out to 2.73 Å, and opposed in 1/3 of the Co–Co pairs at 3.86 Å and in all at 4.73 Å. The spins form alternating (100) layers, 3.9 Å apart. The moments within atomic spheres, whose radii are about 0.4 of each atom's shortest bond and so grow with it, are Co ±1.19 and 0.00; B ±0.04 μB.", "This is the lowest state found from seven collinear starts. On the structure relaxed from parallel spins, rougher runs with fewer k-points give the states these energies in meV per magnetic atom, by the share of Co–Co pairs that are opposed: parallel, 0; this order (none at 2.73 Å, 1/3 at 3.86 Å and all at 4.73 Å), +1.9; half at 2.73 Å, all at 3.86 Å and half at 4.73 Å (1.2 μB on Co), +17.9; half at 2.73 Å, 2/3 at 3.86 Å and half at 4.73 Å (1.0 μB on Co), +41. With each relaxed and with the full k-points, this state lies 3.4 meV per magnetic atom below parallel spins. The list leaves out further states, from +95 up. The atoms that count as magnetic here are 2/3 of the Co.", "This order strains the crystal by up to 0.8%, which is averaged out in the structure above."], "run_times": {"this_calculation": ["VASP, r²SCAN single point, 11 runs: from 40 s (5 atoms, 5×5×5 k-mesh, spin-polarised, light settings) to 60 min (10 atoms, 216 k-points, spin-polarised, light settings) on 4 vCPUs, summing to 2.6 h.", "VASP, r²SCAN single point, 2 runs (10 atoms, 432 k-points, spin-polarised): 4.9 to 54 min each on 16 vCPUs (Intel Xeon).", "The learned potential PET-OMat, finite-difference Hessian to precondition DFT's relaxation, 5 runs: from 8 s to 11 s (both of those: 5 atoms) on 4 vCPUs, summing to 43 s.", "VASP, r²SCAN relaxation, 2 runs (5 atoms, 500 k-points, spin-polarised): 98 s (1 step) and 3.6 min (2 steps) on 4 vCPUs (AMD EPYC).", "VASP, r²SCAN relaxation, 3 runs (10 atoms, spin-polarised): from 8.4 min (432 k-points, 2 steps) to 76 min (6×6×6 k-mesh, 3 steps) on 16 vCPUs, summing to 94 min.", "VASP, r²SCAN single point with band energies (10 atoms, 432 k-points, bands at 121 k-points, spin-polarised): 13 min on 16 vCPUs (Intel Xeon).", "Together these used 55 vCPU-hours."]}}], "notes_on_the_results": {"notes": ["By their coarse meshes of k-points, the list's energies can be several meV off.", "The magnetic order is undecided, since the lowest states are too close to rank with confidence. One of them has a net moment of 2.4 μB per formula unit, and the values are for another. Spins are parallel out to 2.73 Å, and opposed in 1/3 of the Co–Co pairs at 3.86 Å and in all at 4.73 Å. The spins form alternating (100) layers, 3.9 Å apart.", "This is the lowest state found from seven collinear starts. The list's distances and energies, per magnetic atom, are from rougher runs with fewer k-points, on the structure relaxed from parallel spins. With the two compared states relaxed and with the full k-points, this state lies 3.4 meV per magnetic atom below parallel spins. The list leaves out further states, from +89 up. The atoms that count as magnetic here are 2/3 of the Co.", "In its magnetic order, a distortion strains the crystal by up to 0.8%, which is averaged out in the structure that is given."]}}